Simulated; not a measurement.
{"formula": "TiNiIrGa", "space_group": "F-43m", "property": "band gap", "method": {"name": "HSE06, without phonons or spin–orbit coupling", "program": "dft", "known_error": "In our tests on 44 magnetic insulators of 3d metals, HSE06 missed the measured gap, mostly an edge of absorption, by 0.7 eV on average, and was usually too wide."}, "notes": ["Whether the gap is direct is judged in the zone of the magnetic cell, which is twice as large as the crystal's primitive cell and folds its bands.", "HSE06 can open a false gap in a magnetic chalcogenide, pnictide or intermetallic compound of V, Cr, Fe, Co or Ni that is really a metal, or make a real gap far too wide: in one of our tests three times the measured one.", "HSE06 with spin–orbit coupling isn't set up here for magnets.", "Spin–orbit coupling, which is left out, may change this gap.", "The remaining notes are on the crystal's structure and ground state.", "The ground state's two gaps alone don't show whether spin–orbit coupling has inverted the bands.", "r²SCAN can choose the wrong magnetic order, or give one to a crystal that really has none."], "caution": "The crystal's structure or ground state is in some doubt; see the notes after the results.", "structure": {"cell": {"a": 6.008}, "sites": [["Ti", "4a", 0, 0, 0], ["Ni", "4c", 0.25, 0.25, 0.25], ["Ir", "4d", 0.75, 0.75, 0.75], ["Ga", "4b", 0.5, 0.5, 0.5]], "relaxed_in": "r²SCAN", "starting_structure": "a calculated one from the Open Quantum Materials Database"}, "values": {"band_gap_eV": 1.06, "gap_type": "indirect", "least_direct_gap_eV": 1.21, "band_gap_with_spin_orbit_eV": null, "sizes_of_the_largest_moments_within_atomic_spheres_μB": {"Ni": 1.06, "Ti": 0.12}}, "ground_state": {"method": "r²SCAN", "program": "dft", "energy_above_hull_meV_per_atom": 15, "band_gap_eV": 0.13, "band_gap_with_spin_orbit_eV": 0.08, "magnetic_order": "antiferromagnetic"}, "notes_on_the_results": {"notes": ["The remaining notes are on the crystal's structure and ground state.", "Calculated moments can open a gap as narrow as this crystal's in one that is really a metal, as r²SCAN's do in TaSe₂, though a real gap may also be wider."]}, "run_times": {"this_property": ["HSE06 single point with band energies, 5 runs (8 atoms, 64 k-points, spin-polarised): from 26 s (bands at 9 k-points) to 37 s (bands at 12 k-points) on 16 vCPUs (AMD EPYC), summing to 2.4 min."]}}